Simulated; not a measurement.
{"formula": "AgScCr2O8", "space_group": "I-4m2", "property": "dielectric response", "method": {"name": "r²SCAN perturbation theory, at 0 K", "program": "dft", "known_error": "In our tests against measurements, in r²SCAN, electronic permittivities over 5, in transition metals' compounds, were typically 16% too high (12 crystals), and static ones under 20 in those compounds were 13% off (10, mostly measured at room temperature)."}, "notes": ["In our tests on crystals that have gaps under 1.5 eV and no Pb or Bi, the electronic permittivity was up to 40% off.", "The indices and the reflectance, at normal incidence, hold well below the gap and above the vibrations, and the polarisability is by Clausius and Mossotti's relation. A single permittivity is a mean over directions, and the single index and the reflectance follow from the mean electronic permittivity. The principal indices are listed lowest first, and the birefringence is their spread.", "Tensors have x along a and y in the plane of a and b, and a Born tensor is that of the atom at its site's listed position, with a row for each direction of the field. An element's sites are numbered in the structure's order.", "The listed frequencies are harmonic, at Γ and transverse, with each degenerate set given once. Stability away from Γ wasn't calculated.", "The static permittivity is for a cell that keeps its shape, so it leaves out any part from a piezoelectric strain."], "caution": "Some of these results are doubtful; see the notes after them.", "structure": {"cell": {"a": 6.974, "c": 6.085}, "sites": [["Ag", "2a", 0, 0, 0], ["Sc", "2c", 0, 0.5, 0.25], ["Cr", "2b", 0, 0, 0.5], ["Cr", "2d", 0, 0.5, 0.75], ["O", "8i", 0.1965, 0, 0.6505], ["O", "8i", 0.3209, 0, 0.0729]], "relaxed_in": "r²SCAN", "starting_structure": "a calculated one from the Alexandria database"}, "values": {"static_permittivity": 19.6, "electronic_permittivity": 5.78, "ionic_permittivity": 13.8, "refractive_index": 2.4, "principal_refractive_indices": [2.37, 2.37, 2.471], "birefringence": 0.101, "reflectance_below_the_gap": 0.17, "electronic_polarisability_Å3_per_formula_unit": 21.7, "static_permittivity_tensor": [[13.5, 0, 0], [0, 13.5, 0], [0, 0, 31.6]], "electronic_permittivity_tensor": [[5.62, 0, 0], [0, 5.62, 0], [0, 0, 6.1]], "born_charges_e": [{"site": "Ag", "mean": 0.91, "tensor": [[0.68, 0, 0], [0, 0.68, 0], [0, 0, 1.35]]}, {"site": "Sc", "mean": 5.01, "tensor": [[4.48, 0, 0], [0, 4.48, 0], [0, 0, 6.07]]}, {"site": "Cr1", "mean": 3.78, "tensor": [[4.1, 0, 0], [0, 4.1, 0], [0, 0, 3.12]]}, {"site": "Cr2", "mean": 3.71, "tensor": [[2.95, 0, 0], [0, 2.95, 0], [0, 0, 5.24]]}, {"site": "O1", "mean": -1.81, "tensor": [[-3.36, 0, -1.54], [0, -0.55, 0], [-1.41, 0, -1.53]]}, {"site": "O2", "mean": -1.54, "tensor": [[-1.52, 0, -0.97], [0, -0.67, 0], [-0.8, 0, -2.42]]}], "infrared_active_frequencies_cm-1": [94, 110, 116, 153, 178, 200, 215, 219, 346, 365, 400, 471, 842, 848, 894, 904], "permittivity_that_each_adds": [0.2, 0.09, 0.01, 8.0, 2.58, 0.02, 1.71, 0.03, 0.01, 0.0, 0.01, 0.03, 0.1, 0.74, 0.26, 0.0], "other_optical_frequencies_cm-1": [56, 178, 303, 360, 373, 434, 873, 911], "highest_polar_longitudinal_frequency_cm-1": 967}, "ground_state": {"method": "r²SCAN", "program": "dft", "energy_above_hull_meV_per_atom": 35, "magnetic_order": "none"}, "notes_on_the_results": {"notes": ["The k-mesh may be coarse for the vibrations. It wasn't refined further, since a small error in their forces would change the static permittivity by under 4%.", "The least direct gap is only 0.82 eV in r²SCAN, whose gaps are usually too narrow, so the electronic permittivity and the figures that grow with it may be too large. In our tests r²SCAN's ε∞ was 7% above measurement in GaAs, but 29% in Cu₂O, whose band edge has d states.", "Of the 13.8 that the ions add to the mean permittivity, 8.00 comes from the vibration at 153 cm⁻¹ (kinetic energy 65% Sc and 29% O), 2.58 from that at 178 cm⁻¹ (46% Sc, 23% Cr and 22% O) and 1.71 from that at 215 cm⁻¹ (42% O, 31% Sc and 21% Cr). The lowest vibration that adds 0.1 or more is at 94 cm⁻¹ (47% Ag, 27% O and 18% Cr), and adds 0.20. The polar vibrations' mean frequency, weighted by what each adds and taken over inverse squares, is 167 cm⁻¹.", "The lowest optical vibration's kinetic energy is 100% O, and the highest one's 100% O.", "The remaining notes are on the crystal's structure and ground state.", "At its size, the gap in r²SCAN is typically 20 to 40% too narrow, by our tests, and can be under half the real one."]}, "run_times": {"this_property": ["r²SCAN DFPT Γ-point phonons, permittivity and Born charges with their ground state (12 atoms, 192 k-points, further k-points of its own for the field's response): 53 s on 16 vCPUs (Intel Xeon)."]}}